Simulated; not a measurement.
{"formula": "BaCoRuO6", "space_group": "P312", "property": "electric field gradients and quadrupole couplings", "method": {"name": "r²SCAN+U (U = 2.3 eV on Co)", "program": "dft", "known_error": "In our tests on 74 crystals, none a known magnet or with a U, 83 quadrupole couplings lay typically 10% from the measured ones, but small ones can be far off, and in four salts with nearly degenerate d orbitals Fe's Mössbauer splittings were mostly 1.6 to 3 times too large."}, "notes": ["The gradients are for atoms at rest. Vzz is the tensor's principal value of largest size. A coupling is the size of eQVzz/h, for the isotope's tabulated quadrupole moment Q (Stone, IAEA, INDC(NDS)-0833, 2021).", "The gradients are those of the magnetic state, whose order, uneven filling of the orbitals or slight distortion can give a site a gradient or an asymmetry that the structure's symmetry forbids. Where it makes a site's atoms differ, the largest is given. An NQR line leaves out the hyperfine field of that order, which would split it.", "The remaining notes are on the crystal's structure and ground state.", "r²SCAN+U can choose the wrong magnetic order, or give one to a crystal that really has none."], "caution": "Some of these results are doubtful; see the notes after them.", "structure": {"cell": {"a": 5.057, "c": 5.642}, "sites": [["Ba", "1a", 0, 0, 0], ["Co", "1d", "1/3", "2/3", 0.5], ["Ru", "1f", "2/3", "1/3", 0.5], ["O", "6l", 0.0024, 0.3978, 0.6873]], "relaxed_in": "r²SCAN+U (U = 2.3 eV on Co)", "starting_structure": "a calculated one from the Alexandria database"}, "values": {"sites": {"Ba": {"Vzz_1e21_V_per_m2": -5.86, "asymmetry": 0.0, "isotope": "137Ba", "quadrupole_coupling_size_MHz": 33.4, "highest_NQR_line_MHz": 16.7}, "Co": {"Vzz_1e21_V_per_m2": 1.25, "asymmetry": 0.0, "Vzz_axis": "along c", "isotope": "59Co", "quadrupole_coupling_size_MHz": 12.7, "highest_NQR_line_MHz": 2.73}, "Ru": {"Vzz_1e21_V_per_m2": -9.42, "asymmetry": 0.0, "isotope": "101Ru", "quadrupole_coupling_size_MHz": 105, "highest_NQR_line_MHz": 31.4}, "O": {"Vzz_1e21_V_per_m2": 4.47, "asymmetry": 0.96, "isotope": "17O", "quadrupole_coupling_size_MHz": 2.77, "highest_NQR_line_MHz": 0.737}}}, "ground_state": {"method": "r²SCAN+U", "program": "dft", "energy_above_hull_meV_per_atom": 45, "magnetic_order": "antiferromagnetic"}, "notes_on_the_results": {"notes": ["By Löwdin's projections, Co's d orbitals hold 7.22 electrons, and dxy + dx²−y² − (dxz + dyz)/2 − dz² is +0.08, with z along the axis of Vzz. These counts move charge from anions to cations, so they compare only between sites with like neighbours, and to about 0.03 electron. A positive imbalance makes Vzz more positive, but uneven p orbitals, which aren't counted, often outweigh it.", "Where the asymmetry is near 1, Vzz's sign and axis say little.", "The remaining notes are on the crystal's structure and ground state.", "The crystal has moments on Ru, which has no U, and in our tests on such compounds the gap in r²SCAN+U was typically a third of HSE06's.", "The ground state leaves out spin–orbit coupling, which is strong on Ru, and can change or remove the moments, and with them the order and any gap."]}, "run_times": {"this_property": ["r²SCAN+U single point with electric field gradients (18 atoms, 256 k-points, spin-polarised): 25 s on 16 vCPUs (AMD EPYC).", "r²SCAN+U single point (18 atoms, 256 k-points, spin-polarised): 33 s on 16 vCPUs (AMD EPYC).", "Together these used 15 vCPU-minutes."]}}